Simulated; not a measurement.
{"formula": "Co2RuZnC", "space_group": "P4/mmm", "property": "magnetocrystalline anisotropy and orbital moments", "method": {"name": "r²SCAN with spin–orbit coupling, in the projected form, by second variation, summed by tetrahedra, without the spins' canting", "program": "dft", "known_error": "On 20 ferromagnetic metals in our tests, given their measured structures and orders, it had the measured easy direction for 16 and the anisotropy constant within a factor of two for 10, but another order can reverse its sign. r²SCAN has no unique form for spins that can tilt. On 60 random magnets with small cells, in the DFT code but with smearing, older PAW data and coarser k-meshes, the spin–orbit part in its multicollinear form, which we trust less, differed from the projected form's by a median of 21%, and had the other sign for 6."}, "notes": ["The anisotropy is for 0 K, and includes the dipolar energy. We haven't tested the orbital moments against measurements.", "The remaining notes are on the crystal's structure and ground state.", "r²SCAN puts the magnetic metals Cr, Fe and Co too low in energy beside many of their compounds, so one that has been made can seem unstable, most of all where that element is among its competing phases.", "r²SCAN can give a metal moments that are too large, or that the real one lacks, and can choose the wrong order."], "structure": {"cell": {"a": 3.764, "c": 3.969}, "sites": [["Co", "2e", 0, 0.5, 0.5], ["Ru", "1a", 0, 0, 0], ["Zn", "1c", 0.5, 0.5, 0], ["C", "1b", 0, 0, 0.5]], "relaxed_in": "r²SCAN", "starting_structure": "a calculated one from the Alexandria database"}, "values": {"anisotropy_constant_MJ_per_m3": -1.87, "anisotropy_energy_meV_per_magnetic_atom": -0.33, "easy_plane_at_right_angles_to": "c", "direction_is_clear_of_the_k_point_error": true, "orbital_moments_μB": {"spins along c": {"Co": 0.04, "C": -0.003}, "spins along a": {"Co": 0.06, "C": 0.0}}}, "ground_state": {"method": "r²SCAN", "program": "dft", "energy_above_hull_meV_per_atom": 148, "magnetic_order": "antiferromagnetic"}, "notes_on_the_results": {"notes": ["In the calculated order, spins are parallel out to 3.76 Å, and opposed in all of the Co–Co pairs at 3.97 Å and in all at 4.78 Å. The real crystal's pattern can be another.", "Spin–orbit coupling is added to the collinear state by second variation. In r²SCAN the spin moments within atomic spheres are Co ±1.28 μB.", "The spins lie in the plane at right angles to c. Along c they cost 0.329 meV per magnetic atom more, so K = −1.87 MJ/m³, to within about 0.09 from the k-points and how they are summed.", "In meV per magnetic atom, the energy along a less that along c is made of −0.266 from spin–orbit coupling in second variation with smearing, −0.031 from removing the smearing and −0.031 from the dipolar fields between the atoms (without a sample's shape). Half the change in each element's spin–orbit energy is Co −0.272, Ru +0.026, Zn −0.003, C +0.000. That splits what two elements cause together equally between them, and would add up to the first part if second order were exact.", "Orbital moments are means over a site's atoms, projected on orthogonalised (Löwdin) atomic orbitals, in second variation, and positive where parallel to the atom's spin.", "The dipolar part is summed over the spin density of the run without spin–orbit coupling. It leaves out each atom's field on itself, taking an atom to be all the points that lie nearest to it. With touching spheres as the atoms, it would be −0.030 meV per magnetic atom, in place of −0.031.", "In its projected form, r²SCAN sees the spin density only along the direction that is being tested, so a tilt of the spins away from that direction has no exchange field. Symmetry lets the spins cant when they lie along some of these directions. The projected form leaves out the energy of that canting, which can exceed the whole anisotropy, and reverse its sign.", "The finest k-mesh has 3,456 points. The directions' energies are summed on it by tetrahedra, which have no smearing but converge more slowly with the k-mesh. The density, the spin and orbital moments and the elements' shares have a Gaussian smearing of 0.1 eV. The PAW data and the cutoff, of 561 eV, are the defaults of the DFT code."]}, "run_times": {"this_property": ["r²SCAN single point (10 atoms, 432 k-points, spin-polarised): 20 s on 4 vCPUs (Intel Xeon).", "NumPy and SciPy, dipolar sum over the spin density: 3 s on 4 vCPUs (Intel Xeon).", "r²SCAN single point with force-theorem magnetic anisotropy, continued from the converged state (10 atoms, 432 k-points, 3,456-point k-mesh for the non-self-consistent bands, spin-polarised): 3.1 min on 4 vCPUs (Intel Xeon).", "Together these used 14 vCPU-minutes."]}}